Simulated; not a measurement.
{"material": "amorphous Sb₆₀Te₄₀", "family": "selector and phase-change alloys", "design": {"base": "Te", "second": "Sb", "second_percent": 60, "third": null, "third_percent": 0, "fourth": null, "fourth_percent": 0}, "nominal_atomic_percent": {"Sb": 60.0, "Te": 40.0}, "method": "One cell of this glass, which learned potentials quenched from the melt and DFT then relaxed. One cell's values scatter about the glass's. The melts were cooled under a load, which was chosen to bring six trial glasses near their measured densities. So fast a quench leaves more disorder than a real glass has, and the composition may really crystallise or unmix. The cells were relaxed in r²SCAN+rVV10 at one k-point, without spin, first by VASP and then more tightly by our DFT code, which moved this cell's atoms by up to 0.18 Å. The density, the neighbours, the spectrum and HSE06's levels are our DFT code's, of the cells as it left them. The moduli, the formation energy and any dielectric constant are VASP's, of the cells as VASP had left them. A cell counts as relaxed if no force is over 0.15 eV/Å. A learned potential proposes how the ions follow a strain or a field, and directions in which it slides are pinned. That can leave one cell's modulus a fifth too high. The moduli are Voigt's averages, an upper bound. Neighbours are counted within 0.4 Å of the sum of their covalent radii but not across four-membered rings, and their means are over the atoms. The mean bond length averages each kind of bond's median. The formation energy is from the elements' crystals and molecules, whose runs had their own cutoff and k-meshes, with no correction. The electrons' responses are plain r²SCAN's. The spectrum is our DFT code's, of independent electrons on a 2×2×2 mesh, with the empty bands raised by HSE06's shift. Tauc's line is fitted where α is 100,000 to 400,000 per cm. The index is at 1550 nm, from that spectrum alone. The index leaves out the defects' absorption, below the Tauc gap or under 0.25 eV in r²SCAN. A nearly gapless cell's index can be a fifth from the others'. In plain r²SCAN this cell's gap is 0.36 eV at Γ, but 0.09 eV on the spectrum's mesh, so a gap at Γ overstates its band gap.", "check_against_measurements": {"summary": "Against measurements on chalcogenide films and glasses, this method's mean error, and its root-mean-square error in a change, were: density 3% low and 4% (32 cases, and 1 with no value); Young's modulus 14% low and 20% (32 cases); index 7% high and 11% (18 cases); dielectric constant κ 4% high and 24% (8 cases, and 2 with no value); Tauc gap 22% low and 29% (27 cases). Over amorphous materials of all sorts, they were 1% high and 2% for 50 bond lengths, and 1% high and 13% for 53 coordination numbers. Between like materials the Tauc gap did no better than predicting no change. There were too few cases to judge dielectric constant κ. No formation energy or thermal conductivity was compared. The check didn't have our DFT code's relaxation, spectra and levels, so the errors with those are untested.", "properties": {"density": {"bar": "met", "least_change_taken_as_resolved": "10%"}, "Young's modulus": {"bar": "missed, with an error in a change of 20%, against a bar of 13% and 44% for predicting no change", "least_change_taken_as_resolved": "22%"}, "refractive index": {"bar": "missed, with an error in a change of 11%, against a bar of 3.5% and 22% for predicting no change", "least_change_taken_as_resolved": "13%"}, "mean bond length": {"bar": "missed, with an error in a change of 2.7% among films, against a bar of 2% and 22% for predicting no change", "least_change_taken_as_resolved": "4%"}, "mean coordination number": {"bar": "missed, with an error in a change of 13% (15% among films), against a bar of 10% and 69% for predicting no change", "least_change_taken_as_resolved": "17%"}}, "failed": {"Tauc gap, between like materials": "an error in a change of 29%, against a bar of 9% and 24% for predicting no change"}}, "atoms_in_the_cell": {"Sb": 60, "Te": 40}, "density_g_per_cm3": 6.087, "youngs_modulus_gpa": null, "mean_coordination": 2.7, "mean_bond_length_angstrom": 2.905, "formation_energy_ev_per_atom": 0.049, "refractive_index": 5.97, "bulk_modulus_gpa": null, "shear_modulus_gpa": null, "hse06_gap_between_levels_at_gamma_ev": 0.522, "failures": [], "structure_from_the_learned_potential": {"cubic_cell_side_angstrom": 14.834, "positions_angstrom": {"Sb": [[11.387, 12.942, 4.17], [4.054, 1.634, 1.758], [1.363, 0.807, 11.324], [6.751, 12.79, 7.696], [2.324, 2.331, 13.573], [11.708, 8.89, 9.265], [8.953, 5.575, 2.17], [2.883, 12.522, 10.405], [10.369, 8.249, 11.788], [0.01, 7.895, 3.217], [10.448, 13.809, 0.092], [2.149, 6.493, 9.261], [13.6, 12.848, 10.075], [6.464, 14.054, 1.206], [9.316, 12.247, 2.233], [7.48, 12.493, 4.916], [9.755, 11.035, 11.223], [9.789, 1.369, 7.497], [1.08, 13.835, 8.601], [9.321, 8.73, 4.235], [0.149, 1.783, 2.529], [12.29, 0.667, 9.595], [2.251, 5.39, 6.581], [10.484, 9.653, 1.675], [11.759, 6.128, 5.608], [4.977, 1.136, 12.744], [5.416, 0.501, 7.431], [5.027, 5.533, 3.818], [5.305, 11.289, 1.45], [1.786, 10.775, 12.853], [11.731, 2.281, 4.076], [5.71, 10.976, 12.394], [4.254, 13.334, 14.301], [0.336, 14.036, 4.577], [4.951, 5.276, 0.172], [13.003, 8.451, 13.138], [14.454, 3.232, 7.003], [5.172, 6.386, 9.224], [0.707, 11.822, 6.538], [2.285, 9.631, 3.781], [1.657, 9.127, 8.123], [8.283, 6.643, 10.232], [4.092, 10.421, 8.856], [2.445, 3.082, 3.73], [6.633, 3.824, 2.032], [4.804, 3.704, 11.095], [6.051, 7.333, 1.863], [4.808, 14.46, 3.654], [10.479, 4.075, 13.182], [1.905, 14.789, 0.754], [8.791, 1.276, 1.273], [14.008, 11.832, 0.851], [8.684, 0.427, 11.308], [0.274, 5.702, 14.714], [3.287, 7.981, 5.93], [9.231, 6.488, 14.225], [13.719, 6.644, 9.293], [5.94, 8.241, 7.055], [12.106, 4.62, 8.02], [4.907, 4.304, 7.256]], "Te": [[13.089, 0.764, 6.466], [13.681, 4.378, 4.261], [7.154, 9.905, 14.628], [13.298, 5.763, 11.928], [0.549, 9.069, 0.054], [14.274, 2.624, 10.182], [7.122, 6.014, 5.701], [14.27, 2.961, 0.011], [3.774, 8.846, 12.188], [7.319, 10.004, 10.2], [6.649, 9.715, 4.006], [8.062, 2.51, 13.665], [3.562, 8.837, 1.352], [6.295, 1.643, 4.929], [3.189, 2.718, 9.01], [9.316, 0.083, 4.804], [12.746, 14.403, 1.77], [14.584, 13.911, 12.796], [5.153, 14.222, 10.453], [2.01, 5.694, 2.18], [0.007, 9.972, 10.792], [9.605, 7.609, 7.812], [12.882, 11.739, 7.349], [9.8, 11.053, 5.885], [8.176, 12.984, 13.0], [12.375, 6.788, 0.628], [14.19, 7.827, 6.005], [12.912, 10.324, 3.096], [11.962, 11.334, 13.765], [2.042, 12.61, 2.61], [2.358, 0.806, 5.651], [9.698, 3.785, 5.351], [7.253, 2.293, 8.617], [6.68, 6.169, 12.938], [9.601, 4.143, 10.483], [10.867, 3.47, 1.495], [11.332, 0.737, 12.26], [2.425, 4.874, 12.251], [4.138, 11.872, 6.414], [9.528, 13.601, 8.867]]}}, "structure_relaxed_by_dft": {"cubic_cell_side_angstrom": 15.015, "positions_angstrom": {"Sb": [[11.479, 13.119, 4.28], [4.208, 1.51, 1.56], [1.35, 0.926, 11.333], [6.759, 12.875, 7.678], [2.377, 2.275, 13.674], [11.928, 8.842, 9.356], [9.086, 5.776, 2.146], [2.725, 12.655, 10.521], [10.548, 8.458, 11.919], [0.009, 8.154, 3.276], [10.691, 14.094, 0.091], [2.242, 6.625, 9.483], [13.695, 13.169, 10.122], [6.584, 14.41, 1.081], [9.401, 12.567, 2.216], [7.567, 12.601, 4.919], [9.765, 11.159, 11.113], [9.874, 1.377, 7.475], [1.031, 14.005, 8.628], [9.476, 8.925, 4.318], [0.386, 1.764, 2.468], [12.358, 0.767, 9.691], [2.181, 5.498, 6.803], [10.414, 9.936, 1.667], [12.032, 6.238, 5.639], [4.998, 1.052, 12.737], [5.52, 0.486, 7.407], [5.226, 5.517, 3.935], [5.488, 11.358, 1.534], [1.784, 10.894, 13.029], [11.897, 2.343, 4.189], [5.848, 11.159, 12.545], [4.452, 13.232, 14.525], [0.338, 14.128, 4.572], [5.032, 5.377, 0.265], [13.249, 8.606, 13.384], [14.601, 3.274, 7.194], [5.212, 6.434, 9.329], [0.619, 11.951, 6.599], [2.322, 9.845, 4.003], [1.627, 9.239, 8.33], [8.475, 6.851, 10.405], [4.031, 10.562, 9.066], [2.697, 3.013, 3.641], [6.853, 3.947, 2.041], [4.903, 3.601, 11.141], [6.116, 7.394, 1.992], [4.997, 14.568, 3.564], [10.487, 4.093, 13.347], [1.999, 14.871, 0.675], [9.063, 1.398, 1.312], [14.07, 11.959, 0.824], [8.774, 0.31, 11.42], [0.31, 5.812, 0.054], [3.244, 8.094, 6.142], [9.269, 6.554, 14.343], [13.85, 6.635, 9.601], [5.954, 8.318, 7.161], [12.244, 4.743, 8.099], [4.82, 4.363, 7.334]], "Te": [[13.25, 0.844, 6.561], [13.923, 4.358, 4.398], [7.199, 9.904, 14.788], [13.38, 5.853, 12.267], [0.606, 9.14, 0.036], [14.361, 2.713, 10.379], [7.243, 6.122, 5.825], [14.607, 3.011, 0.037], [3.826, 9.064, 12.311], [7.333, 10.011, 10.279], [6.778, 9.769, 4.262], [8.119, 2.498, 13.903], [3.668, 9.013, 1.596], [6.296, 1.672, 4.883], [3.279, 2.62, 9.055], [9.387, 0.087, 4.871], [12.921, 14.545, 1.8], [14.733, 14.158, 12.713], [5.1, 14.215, 10.555], [1.865, 5.869, 2.476], [14.976, 9.987, 11.053], [9.822, 7.539, 7.892], [12.981, 11.922, 7.295], [9.914, 11.257, 5.956], [8.44, 12.944, 13.072], [12.67, 6.826, 0.766], [14.276, 8.055, 6.0], [12.876, 10.477, 3.065], [12.041, 11.497, 13.962], [1.992, 12.72, 2.65], [2.351, 0.816, 5.555], [9.859, 3.841, 5.462], [7.344, 2.277, 8.638], [6.712, 6.156, 13.156], [9.705, 4.286, 10.636], [10.983, 3.58, 1.546], [11.381, 0.9, 12.372], [2.549, 4.811, 12.323], [4.209, 12.007, 6.601], [9.708, 13.86, 9.02]]}}, "structure_as_vasp_had_left_it": {"cubic_cell_side_angstrom": 15.003, "positions_angstrom": {"Sb": [[11.479, 13.126, 4.262], [4.185, 1.546, 1.575], [1.35, 0.885, 11.329], [6.771, 12.875, 7.692], [2.384, 2.268, 13.655], [11.904, 8.825, 9.364], [9.069, 5.736, 2.179], [2.745, 12.649, 10.496], [10.524, 8.461, 11.939], [0.003, 8.126, 3.248], [10.673, 14.083, 0.097], [2.287, 6.671, 9.559], [13.673, 13.086, 10.122], [6.545, 14.391, 1.116], [9.412, 12.519, 2.223], [7.561, 12.606, 4.909], [9.784, 11.202, 11.189], [9.901, 1.353, 7.475], [1.007, 13.972, 8.61], [9.482, 8.91, 4.342], [0.384, 1.761, 2.479], [12.34, 0.73, 9.681], [2.227, 5.406, 6.944], [10.47, 9.889, 1.687], [12.011, 6.224, 5.654], [5.012, 1.105, 12.706], [5.524, 0.507, 7.435], [5.19, 5.531, 3.898], [5.449, 11.395, 1.512], [1.783, 10.91, 12.995], [11.881, 2.331, 4.176], [5.825, 11.128, 12.519], [4.425, 13.266, 14.471], [0.341, 14.088, 4.553], [5.004, 5.424, 0.205], [13.192, 8.611, 13.344], [14.612, 3.234, 7.165], [5.286, 6.465, 9.316], [0.638, 11.886, 6.588], [2.32, 9.836, 3.988], [1.635, 9.244, 8.28], [8.422, 6.807, 10.401], [4.052, 10.555, 9.024], [2.672, 3.084, 3.642], [6.796, 3.938, 1.987], [4.864, 3.651, 11.118], [6.095, 7.434, 1.961], [4.893, 14.603, 3.614], [10.513, 4.088, 13.343], [1.997, 14.877, 0.633], [8.985, 1.351, 1.297], [14.101, 11.926, 0.818], [8.759, 0.354, 11.455], [0.277, 5.799, 15.002], [3.217, 8.02, 6.113], [9.334, 6.565, 14.372], [13.869, 6.625, 9.593], [5.935, 8.351, 7.107], [12.265, 4.713, 8.107], [4.944, 4.362, 7.324]], "Te": [[13.208, 0.798, 6.552], [13.914, 4.353, 4.395], [7.206, 9.942, 14.782], [13.361, 5.817, 12.253], [0.599, 9.204, 0.07], [14.354, 2.681, 10.359], [7.228, 6.119, 5.798], [14.584, 3.008, 0.025], [3.814, 9.028, 12.32], [7.372, 10.021, 10.29], [6.782, 9.77, 4.215], [8.101, 2.513, 13.867], [3.647, 8.991, 1.553], [6.282, 1.697, 4.892], [3.268, 2.633, 9.015], [9.384, 0.1, 4.826], [12.893, 14.564, 1.842], [14.716, 14.111, 12.735], [5.117, 14.223, 10.531], [1.905, 5.822, 2.406], [14.959, 9.983, 11.019], [9.804, 7.507, 7.894], [12.991, 11.814, 7.334], [9.89, 11.261, 5.972], [8.373, 13.003, 13.131], [12.605, 6.848, 0.748], [14.28, 8.027, 5.988], [12.924, 10.466, 3.088], [12.038, 11.448, 13.959], [1.992, 12.678, 2.625], [2.347, 0.788, 5.552], [9.845, 3.829, 5.489], [7.36, 2.298, 8.669], [6.77, 6.213, 13.139], [9.714, 4.267, 10.626], [10.945, 3.56, 1.555], [11.391, 0.899, 12.381], [2.436, 4.815, 12.224], [4.21, 12.024, 6.578], [9.687, 13.816, 9.04]]}}, "notes_on_the_results": {"why_null": "Values of youngs_modulus_gpa, bulk_modulus_gpa and shear_modulus_gpa that aren't known to be sound are left out."}, "run_times": ["melt and quench on a learned NEP in LAMMPS, and an anneal on PET-MAD-S 1.6, 6 runs (100 atoms): 1,214 to 1,377 s each on 4 vCPUs (AMD EPYC).", "r²SCAN+rVV10 relaxation in our DFT code, 6 runs (100 atoms): 82 to 200 s each on 8 vCPUs (Intel Xeon).", "r²SCAN optical spectrum and HSE06 levels in our DFT code, 6 runs (100 atoms): 186 to 379 s each on 16 vCPUs (Intel Xeon)."]}